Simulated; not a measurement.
{"title": "OH* + H* → O* + H₂(g), at two neighbouring top atoms (Ga–OH and Ga–H) on otherwise H-covered GaN(0001)", "sort": "elimination from an adsorbed fragment", "process": "epitaxy on GaN from the vapour, or its doping, pretreatment or contamination", "equation": "OH* + H* → O* + H₂(g)", "surface": "H-covered GaN(0001): the face that ends in Ga. Three top atoms in four bear H, except at the reacting site. The site is two neighbouring top atoms (Ga and Ga), of which the first bears OH and the second H. In the equation, * marks a group on the surface.", "series": [{"series": "elimination from an adsorbed fragment, as the reaction changes (crystal: GaN; face: (0001); cover of the other sites: H; site: two neighbouring top atoms)", "what_changes": "the reaction", "here": "OH* + H* → O* + H₂(g), at two neighbouring top atoms (Ga–OH and Ga–H), with one top atom in four uncovered"}, {"series": "elimination from an adsorbed fragment, as the crystal changes (reaction: OH* + H* → O* + H₂(g); face: (0001); cover of the other sites: H; site: two neighbouring top atoms)", "what_changes": "the crystal", "here": "GaN, at two neighbouring top atoms (Ga–OH and Ga–H), with one top atom in four uncovered"}], "method": {"slab": "The slab has 8 atomic layers, and was built at the bulk's r²SCAN+rVV10 lattice constants. Its lowest two layers are held, as is the underside's ending of H on three dangling bonds in four and BF₃ on the fourth. The top's reconstruction and cover were chosen, and weren't tested against others. For this record DFT relaxed all but the 45 held atoms of the slab's 127 (Ga₄₈B₃N₄₈H₁₈OF₉), in a periodic cell of 11.01 by 11.01 Å at 120° (1.05 nm²) that is 25 Å high.", "dft": "Plane-wave PAW DFT in our DFT code, with a cutoff of 570 eV (around which the plane waves fade out), a 2×2 mesh of k-points shifted from Γ by 0.5 and 0.5 of a step, Gaussian smearing of 0.02 eV and a dipole correction. Each gas is one molecule in a box, at the same cutoff. Structures were converged on r²SCAN+rVV10's own forces, to 0.03 eV/Å unless a doubt says otherwise, by our optimiser, in which a learned potential only chooses the next point. Each energy is then a single point with a search for lower electronic states, magnetic ones included. The values in HSE06-D3(BJ), rev-vdW-DF2, RPBE and ωB97M-V are such single points on r²SCAN+rVV10's structures, and not those methods' own minima or saddles. RPBE has no dispersion term, so can put a state that dispersion binds, as it does a large adsorbed molecule, far too high.", "search": "Paths were searched with the potential PET-MAD (PET-MAD-S 1.6, learned from r²SCAN without spin), with D3(BJ) added. From 2 choices of reacting atoms it relaxed 96 poses with the bonds half made, tried to climb from 3 of them to saddles, and drove the bonds from 10 other starts, and found 13 paths, repeats included. The choices were of these sorts: the group's H leaves with the other site's H; the group's H leaves with the other site's H, and its O atom bonds to that site. 2 of the lowest paths were then tried in DFT. The record gives one that runs downhill from the gas if there is one, and otherwise the lowest, preferring those without side reactions. Each saddle has a negative curvature in DFT, and was followed down on both sides. A lower path, or another reaction altogether, may exist.", "zero_point_terms": "They are harmonic, from the vibrations of 8 atoms at and around the reacting bonds, with all the others held. Each is for r²SCAN+rVV10's own states, and needn't suit a method whose value is between others."}, "known_errors": ["This sort of step hasn't been checked against measurements. Where 17 of our saddles' energies from the gas were set against experiments, mostly for small molecules on silicon and metals, r²SCAN+rVV10 was off by 0.38 eV on average (70% of their mean size), and too low in 16. On the same structures the error was 0.30 eV (55%) in rev-vdW-DF2, 0.28 eV (51%) in RPBE.", "In 94 random steps of this kind, a second search with two to four times the tries found a path more than 0.1 eV lower, or one with no barrier, in 6, where barriers averaged 1.0 eV. Six slower ones hadn't ended, and neither search can find a mechanism that wasn't among its routes.", "On our structures, mostly of non-metals, VASP's single points repeated 133 of r²SCAN+rVV10's barriers to 0.008 eV on average (1% of their mean size), and 159 reaction energies to 0.012 eV (1%). A finer k-mesh moved such values by under 0.01 eV on average (under 1%), and by 0.17 eV at most.", "Energies are electronic ones, extrapolated to no smearing, with no zero-point, thermal or entropy terms and no spin–orbit coupling. They hold for this slab and coverage, and the slab's size wasn't varied for this case."], "doubts": ["Some of these results are doubtful; see the notes after them."], "reacting_bonds": {"site_and_mechanism": "the group's H leaves with the other site's H", "bonds_to_form": ["H127–H125"], "bonds_to_break": ["O126–H127", "Ga3–H125"]}, "outcome": "One saddle was found on the path.", "values": [{"quantity": "barrier", "definition": "The energy of the saddle less that of the surface before the step.", "eV": {"r²SCAN+rVV10": 1.43, "HSE06-D3(BJ)": 1.55, "rev-vdW-DF2": 1.35, "RPBE": 1.45, "ωB97M-V": 1.62}, "agreement": "The slab's 4 methods with dispersion span 0.27 eV, or 19% of r²SCAN+rVV10's value.", "zero_point_term_to_add_eV": {"r²SCAN+rVV10": -0.07}}, {"quantity": "reverse barrier", "definition": "The energy of the saddle less that of the path's end.", "eV": {"r²SCAN+rVV10": 0.29, "HSE06-D3(BJ)": 0.28, "rev-vdW-DF2": 0.34, "RPBE": 0.42, "ωB97M-V": 0.36}, "agreement": "The slab's 4 methods with dispersion span 0.08 eV, or 28% of r²SCAN+rVV10's value.", "zero_point_term_to_add_eV": {"r²SCAN+rVV10": 0.04}}, {"quantity": "reaction energy", "definition": "The energy of the products apart less that of the surface before the step. It's negative where the step releases energy. The surface after was relaxed from this path's end, and may not be in its lowest form.", "eV": {"r²SCAN+rVV10": 1.26, "HSE06-D3(BJ)": 1.4, "rev-vdW-DF2": 1.08, "RPBE": 0.96, "ωB97M-V": 1.4}, "agreement": "The slab's 4 methods with dispersion agree on the sign, and span 0.32 eV, or 25% of r²SCAN+rVV10's value. RPBE, without dispersion, has the same sign as r²SCAN+rVV10.", "zero_point_term_to_add_eV": {"r²SCAN+rVV10": -0.19}}, {"quantity": "reaction energy before anything leaves", "definition": "The energy of the path's end less that of the surface before the step.", "eV": {"r²SCAN+rVV10": 1.14, "HSE06-D3(BJ)": 1.27, "rev-vdW-DF2": 1.01, "RPBE": 1.03, "ωB97M-V": 1.26}, "agreement": "The slab's 4 methods with dispersion agree on the sign, and span 0.26 eV, or 23% of r²SCAN+rVV10's value. RPBE, without dispersion, has the same sign as r²SCAN+rVV10.", "zero_point_term_to_add_eV": {"r²SCAN+rVV10": -0.11}}, {"quantity": "desorption energy of what leaves", "definition": "The energy of the products apart less that of the path's end. It includes the surface's relaxation afterwards, and no barrier to it was searched for.", "eV": {"r²SCAN+rVV10": 0.11, "HSE06-D3(BJ)": 0.13, "rev-vdW-DF2": 0.08, "RPBE": -0.07, "ωB97M-V": 0.14}, "agreement": "The slab's 4 methods with dispersion agree on the sign, and span 0.06 eV, or 55% of r²SCAN+rVV10's value. RPBE, without dispersion, has the opposite sign to r²SCAN+rVV10.", "zero_point_term_to_add_eV": {"r²SCAN+rVV10": -0.08}}], "rate_constants": {"about": "log₁₀ of rates in s⁻¹ over one saddle at one site, by harmonic transition-state theory. Each takes its method's energies, and r²SCAN+rVV10's quantum vibrations of the atoms that the zero-point terms cover, with those under 50 cm⁻¹ raised to that. The spread is that of the methods with dispersion. It isn't the whole error, since tunnelling, other paths, anharmonic motion and the other atoms' entropy are left out. None is given where a barrier is too low for the theory, or from a molecule that the method binds by under 3kT. They haven't been checked against measurements, and aren't rates of growth or etching.", "tables": [{"of": "From the surface before the step over the saddle.", "rates": [{"celsius": 700, "log10_per_second": {"r²SCAN+rVV10": 5.0, "HSE06-D3(BJ)": 4.4, "rev-vdW-DF2": 5.4, "RPBE": 4.9, "ωB97M-V": 4.0}, "spread_in_decades": 1.4}, {"celsius": 900, "log10_per_second": {"r²SCAN+rVV10": 6.2, "HSE06-D3(BJ)": 5.7, "rev-vdW-DF2": 6.5, "RPBE": 6.1, "ωB97M-V": 5.4}, "spread_in_decades": 1.1}, {"celsius": 1100, "log10_per_second": {"r²SCAN+rVV10": 7.0, "HSE06-D3(BJ)": 6.6, "rev-vdW-DF2": 7.3, "RPBE": 7.0, "ωB97M-V": 6.4}, "spread_in_decades": 0.9}]}]}, "states": {"about": "All of these are r²SCAN+rVV10's, unless a key names another method. An atom's number is its place in the cell, and a bonded neighbour is any atom within about 1.3 times the sum of the covalent radii, which at a saddle can be a mere contact. Energies count from the surface before the step, with any arriving gas far away. An imaginary wavenumber is from DFT's curvature along a direction that the optimiser's model gave, so its size is a lower limit. Stiff vibrations are the harmonic ones above 1300 cm⁻¹, of the atoms around the reacting bonds alone. A slab's gap and edges are those of the whole thin slab at its k-points, surface states and underside included, so they aren't the material's own. Those points omit Γ, so they can overstate even the slab's gap, and serve only to compare states. Where a molecule has no bound empty level, its LUMO is a state of its box. The dipole is the whole cell's, and is positive where its positive end is on top.", "in_order": [{"state": "the surface before the step", "is": "a minimum", "energy_eV": 0.0, "lengths_Å": {"H127–H125": 2.56, "O126–H127": 0.96, "Ga3–H125": 1.55}, "stiff_vibrations_per_cm": [1969, 3835], "bonded_neighbours_Å": {"Ga3": "H125 1.55, N17 1.96, N15 1.98, N13 1.98", "H125": "Ga3 1.55", "O126": "H127 0.96, Ga6 1.80", "H127": "O126 0.96"}, "bader_charges_e": {"Ga3": 1.5, "H125": -0.38, "O126": -1.24, "H127": 0.57}, "gap_eV": {"r²SCAN+rVV10": 3.22, "HSE06-D3(BJ)": 4.12}, "band_edges_from_the_vacuum_eV": {"r²SCAN+rVV10": {"highest_filled": -7.22, "lowest_empty": -4.01}, "HSE06-D3(BJ)": {"highest_filled": -7.77, "lowest_empty": -3.64}}, "dipole_e_Å": 0.58}, {"state": "the path's start", "is": "a minimum", "energy_eV": -0.01, "lengths_Å": {"H127–H125": 2.1, "O126–H127": 0.97, "Ga3–H125": 1.56}, "other_bonds_since_the_reactants": "Ga1–O126 formed"}, {"state": "the saddle", "is": "a saddle", "energy_eV": 1.43, "lengths_Å": {"H127–H125": 0.82, "O126–H127": 1.68, "Ga3–H125": 1.94}, "angles_deg": {"O126–H127–H125": 164, "Ga3–H125–H127": 79}, "imaginary_wavenumber_per_cm": 470, "stiff_vibrations_per_cm": [1301, 3090], "bonded_neighbours_Å": {"Ga3": "N13 1.90, N17 1.91, N15 1.95, H125 1.94, H127 1.95", "H125": "H127 0.82, Ga3 1.94", "O126": "Ga6 1.92, Ga1 1.93", "H127": "H125 0.82, Ga3 1.95"}, "bader_charges_e": {"Ga3": 1.68, "H125": -0.2, "O126": -1.25, "H127": 0.22}, "gap_eV": {"r²SCAN+rVV10": 3.1, "HSE06-D3(BJ)": 4.05}, "dipole_e_Å": 0.73, "other_bonds_since_the_reactants": "Ga1–O126 formed"}, {"state": "the path's end", "is": "a minimum", "energy_eV": 1.14, "lengths_Å": {"H127–H125": 0.75, "O126–H127": 2.56, "Ga3–H125": 2.73}, "stiff_vibrations_per_cm": [4297], "bonded_neighbours_Å": {"Ga3": "N13 1.92, N17 1.93, N15 2.01, O126 2.00", "H125": "H127 0.75", "O126": "Ga6 1.98, Ga3 2.00, Ga1 2.00", "H127": "H125 0.75"}, "bader_charges_e": {"Ga3": 1.71, "H125": -0.01, "O126": -1.25, "H127": 0.01}, "gap_eV": {"r²SCAN+rVV10": 3.16, "HSE06-D3(BJ)": 4.05}, "dipole_e_Å": 0.76, "other_bonds_since_the_reactants": "Ga1–O126 and Ga3–O126 formed"}, {"state": "the surface after the step", "is": "a minimum", "bonded_neighbours_Å": {"Ga3": "N13 1.92, N17 1.93, N15 2.00, O126 1.99", "O126": "Ga6 1.98, Ga3 1.99, Ga1 2.01"}, "bader_charges_e": {"Ga3": 1.7, "O126": -1.24}, "gap_eV": {"r²SCAN+rVV10": 3.14, "HSE06-D3(BJ)": 4.03}, "band_edges_from_the_vacuum_eV": {"r²SCAN+rVV10": {"highest_filled": -7.02, "lowest_empty": -3.87}, "HSE06-D3(BJ)": {"highest_filled": -7.53, "lowest_empty": -3.49}}, "dipole_e_Å": 0.71, "other_bonds_since_the_reactants": "Ga1–O126 and Ga3–O126 formed"}, {"state": "the leaving gas", "is": "a molecule of H₂", "lengths_Å": {"H127–H125": 0.74}, "stiff_vibrations_per_cm": [4434], "bonded_neighbours_Å": {"H125": "H127 0.74", "H127": "H125 0.74"}, "bader_charges_e": {"H125": 0.0, "H127": 0.0}, "homo_lumo_gap_eV": {"r²SCAN+rVV10": 10.91, "HSE06-D3(BJ)": 11.49}}]}, "structures": {"about": "Positions in Å of the reacting groups and the atoms that hold them, with the vacuum along +z. The slab is periodic in its plane, so two bonded atoms may be printed a cell apart. The minima and saddles are r²SCAN+rVV10's.", "the path's start": "Ga1 3.65 0.15 16.31; Ga3 0.88 1.59 16.50; Ga6 3.64 3.00 16.31; N13 1.81 0.01 15.77; N15 -0.93 1.57 15.74; N17 1.81 3.16 15.76; H125 0.74 1.62 18.05; O126 3.49 1.59 17.76; H127 2.80 1.59 18.43", "the saddle": "Ga1 3.64 0.20 16.39; Ga3 1.00 1.58 16.28; Ga6 3.62 2.95 16.39; N13 1.80 -0.04 15.71; N15 -0.89 1.58 15.79; N17 1.81 3.21 15.71; H125 0.69 1.57 18.19; O126 3.11 1.58 17.62; H127 1.52 1.58 18.15", "the path's end": "Ga1 3.58 0.16 16.33; Ga3 1.13 1.58 16.36; Ga6 3.57 2.99 16.34; N13 1.78 -0.08 15.65; N15 -0.82 1.58 15.87; N17 1.79 3.25 15.65; H125 -0.08 1.59 18.80; O126 2.78 1.59 17.49; H127 0.63 1.81 18.88"}, "notes_on_the_results": {"doubts": ["As relaxed, the path's start differs from the surface as it was built and described: it has gained 1 Ga–O bond."]}, "run_times": ["relaxations with the learned potential PET-MAD and D3(BJ) (127 atoms): 45 s on 8 vCPUs (AMD EPYC).", "search for the step's paths with the learned potential PET-MAD and D3(BJ) (127 atoms): 1,614 s on 16 vCPUs (AMD EPYC).", "r²SCAN+rVV10 relaxation in our DFT code, with the learned potential PET-MAD choosing the steps, 2 runs (125 to 127 atoms): 162 to 256 s each on 16 vCPUs (Intel Xeon).", "r²SCAN+rVV10 single point in our DFT code, with a search for lower electronic states, 6 runs (125 to 127 atoms): 209 to 2,016 s each on 16 vCPUs (Intel Xeon, Intel Xeon 6975P-C).", "r²SCAN+rVV10 search for saddles and their ends in our DFT code, with the learned potential PET-MAD choosing the steps (127 atoms): 1,600 s on 16 vCPUs (AMD EPYC).", "r²SCAN+rVV10 relaxation of a molecule in our DFT code, with the learned potential PET-MAD choosing the steps (2 atoms): 24 s on 8 vCPUs (Intel Xeon).", "r²SCAN+rVV10 single point of a molecule in our DFT code, with a search for lower electronic states (2 atoms): 55 s on 8 vCPUs (Intel Xeon).", "rev-vdW-DF2 single point of a molecule in our DFT code, with a search for lower electronic states (2 atoms): 20 s on 8 vCPUs (Intel Xeon).", "RPBE single point of a molecule in our DFT code, with a search for lower electronic states (2 atoms): 12 s on 8 vCPUs (Intel Xeon).", "HSE06-D3(BJ) single point of a molecule in our DFT code, with a search for lower electronic states (2 atoms): 22 s on 8 vCPUs (Intel Xeon).", "ωB97M-V single point of a molecule in our DFT code, with a search for lower electronic states (2 atoms): 66 s on 8 vCPUs (Intel Xeon).", "rev-vdW-DF2 single point in our DFT code, with a search for lower electronic states (127 atoms): 100 s on 16 vCPUs (AMD EPYC).", "RPBE single point in our DFT code, with a search for lower electronic states (127 atoms): 206 s on 16 vCPUs (AMD EPYC 9755).", "HSE06-D3(BJ) single point in our DFT code, with a search for lower electronic states (127 atoms): 1,206 s on 16 vCPUs (Intel Xeon).", "ωB97M-V single point in our DFT code, with a search for lower electronic states (127 atoms): 4,682 s on 16 vCPUs (Intel Xeon).", "rev-vdW-DF2 single points on 3 structures in our DFT code, with a search for lower electronic states (127 atoms): 447 s on 16 vCPUs (Intel Xeon).", "RPBE single points on 3 structures in our DFT code, with a search for lower electronic states (127 atoms): 409 s on 16 vCPUs (Intel Xeon).", "HSE06-D3(BJ) single points on 3 structures in our DFT code, with a search for lower electronic states (127 atoms): 3,703 s on 16 vCPUs (Intel Xeon).", "ωB97M-V single points on 3 structures in our DFT code, with a search for lower electronic states (127 atoms): 24,138 s on 16 vCPUs (Intel Xeon).", "r²SCAN+rVV10 force constants by finite differences in our DFT code, 4 runs (125 to 127 atoms): 661 to 1,143 s each on 16 vCPUs (AMD EPYC, Intel Xeon).", "r²SCAN+rVV10 force constants by finite differences in our DFT code (2 atoms): 52 s on 8 vCPUs (Intel Xeon)."]}